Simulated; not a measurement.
{"material": "amorphous As₃₅Sb₃₁Se₃₄", "nominal_atomic_percent": {"As": 35.0, "Sb": 31.0, "Se": 34.0}, "how_its_cells_were_made": "A learned potential (a NEP) cooled 6 melts of about 100 atoms (starting temperature 1200 K) at 0.7 K/ps, under 0.3 GPa, and another, PET-MAD, annealed them. VASP, in r²SCAN+rVV10 without spin, then relaxed each glass's atoms and volume at 0 K. The melts were cooled under a load, which was chosen to bring six trial glasses near their measured densities. So fast a quench leaves more disorder than a real glass has, and the composition may really crystallise or unmix.", "cell": "Number 5 of 6. One cell's values scatter about the glass's.", "atoms_in_the_cell": {"As": 35, "Sb": 31, "Se": 34}, "structure": {"method": "A learned potential's quench, last relaxed in r²SCAN+rVV10 by our DFT code.", "cubic_cell_side_angstrom": 14.216, "positions_angstrom": {"As": [[9.39, 2.13, 13.94], [12.27, 3.96, 9.19], [6.43, 11.68, 12.95], [9.71, 9.67, 3.26], [7.99, 9.26, 1.47], [1.74, 2.6, 9.84], [1.33, 13.13, 12.07], [10.32, 3.38, 2.86], [7.99, 10.9, 4.51], [7.87, 0.95, 1.27], [10.05, 10.86, 13.74], [9.73, 2.17, 6.59], [13.2, 12.92, 5.79], [8.27, 2.09, 3.45], [14.11, 5.01, 12.02], [6.28, 4.37, 6.09], [11.24, 1.62, 1.27], [0.38, 4.68, 9.6], [13.03, 2.1, 7.76], [14.17, 0.97, 9.71], [4.17, 11.87, 13.91], [5.88, 2.35, 0.91], [9.72, 8.4, 14.12], [2.93, 0.41, 13.14], [2.86, 11.19, 11.9], [10.64, 0.7, 10.2], [6.29, 6.13, 7.9], [12.68, 3.2, 0.05], [3.94, 12.36, 10.03], [11.19, 5.26, 14.05], [7.97, 11.67, 0.69], [6.3, 3.57, 3.09], [9.2, 4.31, 0.88], [12.37, 2.25, 11.0], [11.13, 0.59, 7.8]], "Sb": [[4.57, 7.81, 12.28], [7.24, 6.2, 2.61], [6.03, 12.98, 3.15], [1.22, 7.25, 2.17], [9.52, 12.58, 5.86], [4.49, 9.52, 1.0], [1.28, 13.52, 7.05], [7.29, 9.13, 6.42], [4.06, 1.88, 4.64], [12.68, 8.19, 13.27], [13.98, 12.36, 14.18], [13.2, 2.93, 5.01], [3.62, 5.61, 10.63], [12.5, 11.06, 7.54], [11.99, 12.17, 10.93], [1.82, 13.27, 2.94], [10.7, 7.63, 7.4], [1.96, 3.4, 1.57], [14.13, 6.7, 5.63], [4.15, 5.74, 5.07], [6.37, 11.18, 9.88], [1.72, 2.91, 12.71], [0.6, 7.47, 8.45], [0.11, 11.2, 4.08], [11.06, 6.38, 3.83], [7.62, 0.56, 6.32], [8.49, 7.38, 11.94], [8.26, 1.94, 10.21], [2.39, 11.02, 6.07], [11.47, 11.63, 2.47], [4.64, 0.5, 11.09]], "Se": [[13.72, 4.25, 2.01], [5.69, 8.65, 10.12], [1.93, 9.47, 1.01], [8.65, 6.37, 4.8], [4.04, 4.01, 12.62], [7.48, 14.08, 8.84], [5.79, 11.05, 7.32], [4.69, 2.79, 7.05], [0.86, 7.02, 12.8], [4.7, 13.63, 5.35], [10.08, 5.25, 11.88], [4.44, 0.63, 1.83], [1.12, 4.28, 5.42], [9.72, 11.01, 11.35], [12.88, 8.84, 1.51], [2.0, 8.05, 4.63], [4.42, 10.97, 3.22], [1.46, 0.87, 4.9], [11.68, 4.89, 5.93], [5.91, 4.75, 9.84], [0.82, 10.33, 8.1], [13.62, 10.32, 11.97], [12.1, 9.12, 5.76], [3.3, 5.63, 1.66], [4.09, 7.0, 7.38], [12.44, 7.82, 9.39], [9.15, 9.53, 8.26], [6.79, 14.04, 12.53], [10.22, 13.68, 3.62], [8.9, 3.58, 8.32], [11.99, 13.66, 13.09], [5.4, 7.63, 3.77], [6.52, 6.45, 13.36], [0.13, 0.35, 1.47]]}}, "density": {"method": "The volume that VASP's r²SCAN+rVV10 gave after the learned potential's quench.", "known_error": "It was about 4% under the measured density in 32 chalcogenide glasses and films.", "g_per_cm3": 5.25}, "thermal_conductivity": {"method": "Calculated by the harmonic theory of Allen and Feldman, in r²SCAN+rVV10 without spin, by our plane-wave PAW DFT code. That relaxed the cell's atoms again at its volume, to 0.003 eV/Å, and found its force constants by perturbation theory, at 300 eV and Γ. They were interpolated to 4×4×4 wavevectors. The long-ranged forces of the Born charges are left out in this cell, where the filled and empty levels at that k-point, which may be a defect's, lie within 0.5 eV, and the levels there are smeared by 0.05 eV. A mode's diffusivity sums its couplings to the others by the heat flux, and we gave that sum's delta function a Gaussian's standard deviation of 0.36 meV, which is four spacings of the lower half of the modes. The modes have Bose–Einstein statistics, and the structure is frozen at every temperature. Anharmonicity, the long free paths of sound waves, any electrons' heat and a film's interfaces are left out.", "known_error": "It usually reads low, and it failed its check on changes. For about 35 chalcogenide glasses and films at room temperature, it gave a median of about 0.75 of the measured value, and 0.6 to 1.15 for eight in ten. Most bulk selenides read about 0.7, as did Ge₂Sb₂Te₅, the best-measured film, while one laboratory's films and two Te-rich glasses mostly read high. It followed the changes among bulk Ge–Ga–Se glasses, but among like tellurides it did worse than assuming none. Other temperatures are unchecked, and many such glasses soften or crystallise below 600 K.", "cautions": ["Some of these results are doubtful; see the notes after them."], "at_300_k_w_per_m_k": 0.16, "along_x_y_and_z_at_300_k_w_per_m_k": [0.165, 0.17, 0.147], "by_temperature_w_per_m_k": {"100 K": 0.147, "150 K": 0.155, "200 K": 0.158, "250 K": 0.16, "300 K": 0.16, "400 K": 0.161, "500 K": 0.162, "600 K": 0.162}, "notes_on_the_results": {"cautions": ["In this cell, some interpolated modes away from Γ are imaginary, and are left out."]}}, "run_times": ["r²SCAN+rVV10 relaxation, perturbation theory and Allen–Feldman sums in our DFT code (100 atoms): 744 s on 16 vCPUs (AMD EPYC)."]}